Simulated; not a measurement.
{"molecule": "RuCl4", "what": "The cross section and rate for the ionisation of ruthenium tetrachloride by electrons, with its polarisability, in the gas", "formula": "Cl4Ru", "about": "Each species is calculated as one molecule in vacuum, in its lowest form found. Molecules are chosen to fill series, and some have never been made.", "series": ["The ions of MCl4, in the gas", "The ions of RuCl3X, in the gas", "The ions of RuX4, in the gas", "The ions of RuH₄₋ₙClₙ, in the gas", "The ions of RuMe₄₋ₙClₙ, in the gas", "The ions of RuF₄₋ₙClₙ, in the gas", "The ions of RuClₙ, in the gas", "The ions of RuCl₄₋ₙBrₙ, in the gas", "The ions of RuCl₄₋ₙ(OH)ₙ, in the gas"], "method": {"structure": "The lowest form found of the neutral, a singlet, from starts that the learned potential OrbMol-v2 proposed. It was relaxed in ωB97X-D3(BJ), in PySCF.", "cross_section": "The binary-encounter-Bethe (BEB) model of Kim and Rudd (Phys. Rev. A 50, 3954), a formula with no fitted constant, on the binding and kinetic energies of Hartree–Fock orbitals from PySCF 2.15.1. Those are in def2-TZVP. The level with the largest share (83%) of the orbital that ωB97X-D3(BJ)'s ion lacks is moved to ωB97M-V's vertical ionisation energy, as is any that lies above that, and the others keep Hartree–Fock's energies, which are often too deep. The rates depend strongly on those levels, so they're rougher than the peak. It's the total over all the ions that a collision gives, but leaves out excitation followed by autoionisation. Orbitals of like energies are listed together. Atoms beyond Ne have that basis uncontracted, and SBKJC core potentials, after Huo and Kim (Chem. Phys. Lett. 319, 576). Ionisation from those cores is left out.", "on_G₀W₀'s_levels": "The same sum, on ωB97X-D3(BJ)'s orbitals in that basis, with their binding energies from PySCF's G₀W₀ (density-fitted, by analytic continuation), and with no level moved. Each estimates a band of the photoelectron spectrum, without spin–orbit coupling, though beyond about 20 eV a real band often breaks up into satellites. Levels that DFT puts deeper than 40 eV only keep DFT's energies, and are marked so. A level's make-up is Löwdin's, in the free atoms' orbitals.", "dipole_and_polarisability": "ωB97M-V without its VV10 term, in PySCF, with all electrons in x2c-TZVPPall and diffuse functions. The polarisability is the electronic part alone, from the dipole in small static fields."}, "checks_against_measurements": ["On 1 measured peak cross section of a transition metal's compound, BEB on Hartree–Fock's levels is off by 0.30 Å² (2.0%), but that is too few to judge. BEB on G₀W₀'s levels is off by 9.7%.", "The rates, and the cross sections away from the peak, aren't checked.", "On 23 measured first photoelectron bands of transition metals' compounds (mostly closed shells), G₀W₀ is off by a mean of 0.25 eV (2.6%) and at most 0.7 eV, which passes the limit of 5% that was set beforehand. Their deeper levels aren't checked.", "On 16 measured polarisabilities (of hydrides, halides, three metallocenes and OsO4), ωB97M-V is off by a mean of 0.31 Å³ (3.6%), which passes the limit of 6% that was set beforehand, as do its trends. It had no case like this one, so this counts as unchecked."], "doubts": ["Some of these results are doubtful; see the notes after them."], "vertical_ionisation_energy_eV": {"ωB97M-V": 9.9, "PBE0-D3(BJ)": 9.56, "r²SCAN-D4": 9.2, "B2GP-PLYP-D3(BJ)": 9.33, "CCSD(T)": 9.6}, "Hartree–Fock_orbitals_[binding_eV,kinetic_eV,electrons]": [[12.1, 42.2, 4, "moved to the ionisation energy"], [13.1, 24.5, 6], [14.2, 22.5, 6], [15.0, 23.9, 2], [15.9, 35.1, 6], [17.9, 55.8, 4], [30.1, 16.6, 6], [30.4, 14.9, 2], [65.1, 60.4, 6], [92.7, 37.5, 2]], "BEB_cross_section_Å²": {"10 eV": 0.0221, "12 eV": 0.489, "15 eV": 1.77, "20 eV": 5.55, "30 eV": 10.8, "50 eV": 15.1, "70 eV": 16.1, "100 eV": 15.7, "200 eV": 12.5, "500 eV": 7.32, "1000 eV": 4.44}, "its_peak": {"eV": 75, "Å²": 16.1}, "BEB_rate_coefficient_for_Maxwellian_electrons_m³_per_s": {"kT = 2 eV": {"value": 3e-16, "with_the_methods'_highest_and_lowest_ionisation_energies": [3e-16, 4.3e-16]}, "kT = 3 eV": {"value": 2.7e-15, "with_the_methods'_highest_and_lowest_ionisation_energies": [2.7e-15, 3.3e-15]}, "kT = 5 eV": {"value": 1.9e-14, "with_the_methods'_highest_and_lowest_ionisation_energies": [1.9e-14, 2.1e-14]}, "kT = 10 eV": {"value": 1.1e-13, "with_the_methods'_highest_and_lowest_ionisation_energies": [1.1e-13, 1.1e-13]}}, "on_G₀W₀'s_levels": {"G₀W₀_levels_[binding_eV,kinetic_eV,electrons,make-up]": [[9.9, 51.9, 4, "60% Cl 3p, 40% Ru 4d"], [12.0, 24.8, 6, "100% Cl 3p"], [12.9, 22.8, 6, "98% Cl 3p"], [13.9, 24.1, 2, "91% Cl 3p"], [14.3, 42.9, 4, "59% Ru 4d, 40% Cl 3p"], [14.5, 37.9, 6, "58% Cl 3p, 37% Ru 4d"], [25.4, 16.9, 6, "94% Cl 3s"], [25.6, 15.0, 2, "83% Cl 3s"], [56.7, 60.4, 6, "99% Ru 4p", "DFT's"], [80.3, 37.6, 2, "98% Ru 4s", "DFT's"]], "BEB_cross_section_Å²": {"10 eV": 0.0102, "12 eV": 0.415, "15 eV": 2.61, "20 eV": 7.27, "30 eV": 13.2, "50 eV": 17.9, "70 eV": 18.7, "100 eV": 18.1, "200 eV": 14.2, "500 eV": 8.25, "1000 eV": 4.98}, "its_peak": {"eV": 71, "Å²": 18.7}, "BEB_rate_coefficient_for_Maxwellian_electrons_m³_per_s": {"kT = 2 eV": 3.9e-16, "kT = 3 eV": 3.5e-15, "kT = 5 eV": 2.5e-14, "kT = 10 eV": 1.3e-13}, "agreement": "Its first level, at 9.94 eV, is 1% above ωB97M-V's vertical ionisation energy without its spin–orbit shift. Its peak is 16% above that on Hartree–Fock's levels, and its rate at kT = 3 eV is 31% above theirs."}, "in_ωB97M-V": {"dipole_moment_D": 0.0, "mean_polarisability_Å³": 15.6}, "atoms_in_ωB97X-D3(BJ)_Å": "Ru 0.000 0.000 0.000; Cl -0.236 0.259 2.135; Cl -1.654 -1.160 -0.774; Cl 0.035 1.937 -0.962; Cl 1.857 -1.034 -0.401", "notes_on_the_results": {"doubts": ["The methods disagree on the spin of RuCl4: the quintet is lower in r²SCAN-D4, by up to 0.03 eV. The relaxed RuCl4 is taken as the singlet in every method."]}, "run_times": ["ωB97X-D3(BJ) relaxations of a neutral species, with its vibrations, and its single points in four functionals and with spin–orbit coupling, and its ions at that structure, its Hartree–Fock orbitals and its dipole in small fields, in PySCF (5 atoms): 1,299 s on 8 vCPUs (AMD EPYC).", "ωB97X-D3(BJ) single points of a neutral and its cation, with the neutral's Hartree–Fock orbitals and G0W0 levels, in PySCF (5 atoms): 117 s on 4 vCPUs (Intel Xeon)."]}